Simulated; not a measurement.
{"material": "amorphous Al₀.₇Hf₀.₃O₁N₀.₄₃ on GaN", "family": "amorphous insulators on GaN and silicon carbide", "design": {"channel": "GaN", "host": "Al", "guest": "Hf", "share": 0.3, "nitrogen": 0.3}, "what": "one periodic stack of amorphous Al₀.₇Hf₀.₃O₁N₀.₄₃ and GaN(0001), with two interfaces", "formula": "Al37Ga120Hf16H18N145O59", "method": "Quenched from the melt with the learned potential PET-MAD, and partly relaxed in r²SCAN with the channel's inner planes held. The barriers use this stack's line-up, HSE06 edges for the channel, and dielectric-dependent PBE0 edges for the vibrating glass. The channel is two mirrored halves, whose backs are capped with hydrogen and face each other across a gap.", "check_against_measurements": {"summary": "Barriers for holes were compared with 18 photoemission values from three groups, mostly of simple oxides on GaN. A change of insulator within one group's values was 0.63 eV off, against 1.03 eV for predicting no change, but among the metal oxides alone it was hardly better than predicting no change. Barriers for electrons failed the same check (1.6 eV off, no better than no change), and oxynitrides, the interface's own dipole and the other properties are unchecked.", "properties": {"barrier for holes": {"bar": "missed, with an error in a change of 0.63 eV, where 0.5 was allowed and predicting no change gives 1.03", "least_change_taken_as_resolved": "0.65 eV"}}, "failed": {"barrier for electrons": "an error in a change of 1.63 eV, against a bar of 0.50 and 1.60 for predicting no change"}}, "known_limit": "Against 12 measured cases on GaN and SiC, ten of this method's conduction edges were within about 0.8 eV, as often high as low. MgO's was about 3 eV too low, and that of an oxide of Al and Ti 1.5 eV too high. So a change in the barrier for electrons between insulators was no better than predicting none.", "caveats": ["By our own rule, a cell is partly crystallised if its cations' strongest Bragg peak is over half a perfect crystal's. Glassy ones have 0.15 to 0.4 of it, and some lie between.", "The hybrid's gaps of these glasses can miss those of real films by about 2 eV either way. Silica's is 9.9 eV against a measured 8.9 (Afanas'ev and Stesmans, 2000), and MgO's barriers on GaN are 2.3 eV for holes and 0.1 for electrons, against a measured 1.2 and 2.8 (Supardan and colleagues, 2019)."], "against_photoemission": "This very pair wasn't compared. In the check's Al₂O₃ on GaN, the insulator's conduction edge over the channel's valence edge is 0.13 eV above the median of 3 series of measurements (whose values span 0.8 eV), and the barrier for holes is within 0.1 eV of the median of 2 series of measurements (whose values span 0.8 eV). Nitrogen moves the valence edge, and this design may miss by another amount.", "quench_ps": 13.8, "partly_crystallised": false, "strongest_bragg_peak_of_the_cations": 0.294, "barriers_ev": {"electrons": 1.019, "holes": 0.886}, "r2scan_gap_at_one_k_point_ev": 2.198, "largest_force_left_ev_angstrom": 0.065, "structure_from_learned_potential": {"lattice_angstrom": [[9.567, 5.524, 0.0], [-9.567, 5.524, 0.0], [0.0, 0.0, 46.261]], "sites_fractional": [["Ga", 0.0051, 0.4949, 0.6066], ["Ga", 0.1651, 0.8282, 0.6049], ["Ga", 0.9965, 0.9959, 0.6044], ["Ga", 0.1744, 0.332, 0.6071], ["Ga", 0.3363, 0.6726, 0.6067], ["Ga", 0.3314, 0.1563, 0.6079], ["Ga", 0.4958, 0.4927, 0.6079], ["Ga", 0.6621, 0.8329, 0.6056], ["Ga", 0.505, 0.0028, 0.6087], ["Ga", 0.6683, 0.334, 0.6086], ["Ga", 0.8336, 0.6662, 0.6064], ["Ga", 0.8355, 0.1671, 0.6052], ["N", 0.1675, 0.6628, 0.5915], ["N", 0.3368, 0.9953, 0.5928], ["N", 0.1663, 0.1617, 0.5926], ["N", 0.3362, 0.5035, 0.593], ["N", 0.5009, 0.8372, 0.5924], ["N", 0.4981, 0.3276, 0.5933], ["N", 0.6631, 0.6632, 0.5934], ["N", 0.8311, 0.9984, 0.5923], ["N", 0.6687, 0.1687, 0.5931], ["N", 0.8376, 0.5005, 0.594], ["N", 0.9972, 0.8302, 0.5914], ["N", 0.0053, 0.3296, 0.5922], ["Ga", 0.1668, 0.6659, 0.5501], ["Ga", 0.3345, 0.9999, 0.5507], ["Ga", 0.1673, 0.1665, 0.5505], ["Ga", 0.3341, 0.5008, 0.5508], ["Ga", 0.4997, 0.8342, 0.5504], ["Ga", 0.4998, 0.3325, 0.5511], ["Ga", 0.6658, 0.6657, 0.5508], ["Ga", 0.833, 0.9999, 0.55], ["Ga", 0.6662, 0.1669, 0.5508], ["Ga", 0.834, 0.4999, 0.5511], ["Ga", 0.9994, 0.8324, 0.5498], ["Ga", 0.0013, 0.3332, 0.5503], ["N", 0.0, 0.5, 0.5365], ["N", 0.1667, 0.8333, 0.5365], ["N", 0.0, 0.0, 0.5365], ["N", 0.1667, 0.3333, 0.5365], ["N", 0.3333, 0.6667, 0.5365], ["N", 0.3333, 0.1667, 0.5365], ["N", 0.5, 0.5, 0.5365], ["N", 0.6667, 0.8333, 0.5365], ["N", 0.5, 0.0, 0.5365], ["N", 0.6667, 0.3333, 0.5365], ["N", 0.8333, 0.6667, 0.5365], ["N", 0.8333, 0.1667, 0.5365], ["Ga", 0.0, 0.5, 0.4942], ["Ga", 0.1667, 0.8333, 0.4942], ["Ga", 0.0, 0.0, 0.4942], ["Ga", 0.1667, 0.3333, 0.4942], ["Ga", 0.3333, 0.6667, 0.4942], ["Ga", 0.3333, 0.1667, 0.4942], ["Ga", 0.5, 0.5, 0.4942], ["Ga", 0.6667, 0.8333, 0.4942], ["Ga", 0.5, 0.0, 0.4942], ["Ga", 0.6667, 0.3333, 0.4942], ["Ga", 0.8333, 0.6667, 0.4942], ["Ga", 0.8333, 0.1667, 0.4942], ["N", 0.1667, 0.6667, 0.4804], ["N", 0.3333, 1.0, 0.4804], ["N", 0.1667, 0.1667, 0.4804], ["N", 0.3333, 0.5, 0.4804], ["N", 0.5, 0.8333, 0.4804], ["N", 0.5, 0.3333, 0.4804], ["N", 0.6667, 0.6667, 0.4804], ["N", 0.8333, 1.0, 0.4804], ["N", 0.6667, 0.1667, 0.4804], ["N", 0.8333, 0.5, 0.4804], ["N", 0.0, 0.8333, 0.4804], ["N", 1.0, 0.3333, 0.4804], ["Ga", 0.1667, 0.6667, 0.4381], ["Ga", 0.3333, 1.0, 0.4381], ["Ga", 0.1667, 0.1667, 0.4381], ["Ga", 0.3333, 0.5, 0.4381], ["Ga", 0.5, 0.8333, 0.4381], ["Ga", 0.5, 0.3333, 0.4381], ["Ga", 0.6667, 0.6667, 0.4381], ["Ga", 0.8333, 1.0, 0.4381], ["Ga", 0.6667, 0.1667, 0.4381], ["Ga", 0.8333, 0.5, 0.4381], ["Ga", 0.0, 0.8333, 0.4381], ["Ga", 1.0, 0.3333, 0.4381], ["N", 0.0, 0.5, 0.4242], ["N", 0.1667, 0.8333, 0.4242], ["N", 0.0, 0.0, 0.4242], ["N", 0.1667, 0.3333, 0.4242], ["N", 0.3333, 0.6667, 0.4242], ["N", 0.3333, 0.1667, 0.4242], ["N", 0.5, 0.5, 0.4242], ["N", 0.6667, 0.8333, 0.4242], ["N", 0.5, 0.0, 0.4242], ["N", 0.6667, 0.3333, 0.4242], ["N", 0.8333, 0.6667, 0.4242], ["N", 0.8333, 0.1667, 0.4242], ["Ga", 0.0, 0.5, 0.3819], ["Ga", 0.1667, 0.8333, 0.3819], ["Ga", 0.0, 0.0, 0.3819], ["Ga", 0.1667, 0.3333, 0.3819], ["Ga", 0.3333, 0.6667, 0.3819], ["Ga", 0.3333, 0.1667, 0.3819], ["Ga", 0.5, 0.5, 0.3819], ["Ga", 0.6667, 0.8333, 0.3819], ["Ga", 0.5, 0.0, 0.3819], ["Ga", 0.6667, 0.3333, 0.3819], ["Ga", 0.8333, 0.6667, 0.3819], ["Ga", 0.8333, 0.1667, 0.3819], ["N", 0.1667, 0.6667, 0.3681], ["N", 0.3333, 1.0, 0.3681], ["N", 0.1667, 0.1667, 0.3681], ["N", 0.3333, 0.5, 0.3681], ["N", 0.5, 0.8333, 0.3681], ["N", 0.5, 0.3333, 0.3681], ["N", 0.6667, 0.6667, 0.3681], ["N", 0.8333, 1.0, 0.3681], ["N", 0.6667, 0.1667, 0.3681], ["N", 0.8333, 0.5, 0.3681], ["N", 0.0, 0.8333, 0.3681], ["N", 1.0, 0.3333, 0.3681], ["H", 0.3333, 1.0, 0.3461], ["H", 0.1667, 0.1667, 0.3461], ["H", 0.3333, 0.5, 0.3461], ["H", 0.5, 0.8333, 0.3461], ["H", 0.6667, 0.6667, 0.3461], ["H", 0.6667, 0.1667, 0.3461], ["H", 0.8333, 0.5, 0.3461], ["H", 0.0, 0.8333, 0.3461], ["H", 1.0, 0.3333, 0.3461], ["Ga", 0.0085, 0.5068, 0.0031], ["Ga", 0.17, 0.8357, 0.9993], ["Ga", 0.0016, 0.0039, 0.0009], ["Ga", 0.1711, 0.3315, 0.0023], ["Ga", 0.3399, 0.6697, 0.9996], ["Ga", 0.3388, 0.1679, 0.0002], ["Ga", 0.5055, 0.5025, 0.0025], ["Ga", 0.6699, 0.8428, 0.9977], ["Ga", 0.5007, 0.0016, 0.9975], ["Ga", 0.6732, 0.3315, 0.9984], ["Ga", 0.8392, 0.6708, 0.9987], ["Ga", 0.8375, 0.1735, 0.0017], ["N", 0.176, 0.6734, 0.015], ["N", 0.3361, 0.0014, 0.014], ["N", 0.17, 0.1647, 0.0147], ["N", 0.338, 0.502, 0.0146], ["N", 0.5039, 0.8371, 0.0134], ["N", 0.5071, 0.3355, 0.0136], ["N", 0.6728, 0.6747, 0.0122], ["N", 0.8353, 0.0038, 0.0139], ["N", 0.6676, 0.1664, 0.014], ["N", 0.8358, 0.5031, 0.0135], ["N", 0.0013, 0.8354, 0.0134], ["N", 0.0064, 0.3368, 0.0149], ["Ga", 0.1689, 0.6686, 0.0565], ["Ga", 0.334, 0.9998, 0.0557], ["Ga", 0.1673, 0.1659, 0.0566], ["Ga", 0.3338, 0.501, 0.0565], ["Ga", 0.5008, 0.8344, 0.0555], ["Ga", 0.5009, 0.3328, 0.056], ["Ga", 0.6685, 0.6692, 0.0555], ["Ga", 0.833, 0.9999, 0.0561], ["Ga", 0.6657, 0.1661, 0.0559], ["Ga", 0.8328, 0.5003, 0.0559], ["Ga", 0.0005, 0.8333, 0.0559], ["Ga", 0.0007, 0.3335, 0.0569], ["N", 0.0, 0.5, 0.07], ["N", 0.1667, 0.8333, 0.07], ["N", 0.0, 0.0, 0.07], ["N", 0.1667, 0.3333, 0.07], ["N", 0.3333, 0.6667, 0.07], ["N", 0.3333, 0.1667, 0.07], ["N", 0.5, 0.5, 0.07], ["N", 0.6667, 0.8333, 0.07], ["N", 0.5, 0.0, 0.07], ["N", 0.6667, 0.3333, 0.07], ["N", 0.8333, 0.6667, 0.07], ["N", 0.8333, 0.1667, 0.07], ["Ga", 0.0, 0.5, 0.1123], ["Ga", 0.1667, 0.8333, 0.1123], ["Ga", 0.0, 0.0, 0.1123], ["Ga", 0.1667, 0.3333, 0.1123], ["Ga", 0.3333, 0.6667, 0.1123], ["Ga", 0.3333, 0.1667, 0.1123], ["Ga", 0.5, 0.5, 0.1123], ["Ga", 0.6667, 0.8333, 0.1123], ["Ga", 0.5, 0.0, 0.1123], ["Ga", 0.6667, 0.3333, 0.1123], ["Ga", 0.8333, 0.6667, 0.1123], ["Ga", 0.8333, 0.1667, 0.1123], ["N", 0.1667, 0.6667, 0.1261], ["N", 0.3333, 1.0, 0.1261], ["N", 0.1667, 0.1667, 0.1261], ["N", 0.3333, 0.5, 0.1261], ["N", 0.5, 0.8333, 0.1261], ["N", 0.5, 0.3333, 0.1261], ["N", 0.6667, 0.6667, 0.1261], ["N", 0.8333, 1.0, 0.1261], ["N", 0.6667, 0.1667, 0.1261], ["N", 0.8333, 0.5, 0.1261], ["N", 0.0, 0.8333, 0.1261], ["N", 1.0, 0.3333, 0.1261], ["Ga", 0.1667, 0.6667, 0.1684], ["Ga", 0.3333, 1.0, 0.1684], ["Ga", 0.1667, 0.1667, 0.1684], ["Ga", 0.3333, 0.5, 0.1684], ["Ga", 0.5, 0.8333, 0.1684], ["Ga", 0.5, 0.3333, 0.1684], ["Ga", 0.6667, 0.6667, 0.1684], ["Ga", 0.8333, 1.0, 0.1684], ["Ga", 0.6667, 0.1667, 0.1684], ["Ga", 0.8333, 0.5, 0.1684], ["Ga", 0.0, 0.8333, 0.1684], ["Ga", 1.0, 0.3333, 0.1684], ["N", 0.0, 0.5, 0.1823], ["N", 0.1667, 0.8333, 0.1823], ["N", 0.0, 0.0, 0.1823], ["N", 0.1667, 0.3333, 0.1823], ["N", 0.3333, 0.6667, 0.1823], ["N", 0.3333, 0.1667, 0.1823], ["N", 0.5, 0.5, 0.1823], ["N", 0.6667, 0.8333, 0.1823], ["N", 0.5, 0.0, 0.1823], ["N", 0.6667, 0.3333, 0.1823], ["N", 0.8333, 0.6667, 0.1823], ["N", 0.8333, 0.1667, 0.1823], ["Ga", 0.0, 0.5, 0.2246], ["Ga", 0.1667, 0.8333, 0.2246], ["Ga", 0.0, 0.0, 0.2246], ["Ga", 0.1667, 0.3333, 0.2246], ["Ga", 0.3333, 0.6667, 0.2246], ["Ga", 0.3333, 0.1667, 0.2246], ["Ga", 0.5, 0.5, 0.2246], ["Ga", 0.6667, 0.8333, 0.2246], ["Ga", 0.5, 0.0, 0.2246], ["Ga", 0.6667, 0.3333, 0.2246], ["Ga", 0.8333, 0.6667, 0.2246], ["Ga", 0.8333, 0.1667, 0.2246], ["N", 0.1667, 0.6667, 0.2384], ["N", 0.3333, 1.0, 0.2384], ["N", 0.1667, 0.1667, 0.2384], ["N", 0.3333, 0.5, 0.2384], ["N", 0.5, 0.8333, 0.2384], ["N", 0.5, 0.3333, 0.2384], ["N", 0.6667, 0.6667, 0.2384], ["N", 0.8333, 1.0, 0.2384], ["N", 0.6667, 0.1667, 0.2384], ["N", 0.8333, 0.5, 0.2384], ["N", 0.0, 0.8333, 0.2384], ["N", 1.0, 0.3333, 0.2384], ["H", 0.3333, 1.0, 0.2605], ["H", 0.1667, 0.1667, 0.2605], ["H", 0.3333, 0.5, 0.2605], ["H", 0.5, 0.8333, 0.2605], ["H", 0.6667, 0.6667, 0.2605], ["H", 0.6667, 0.1667, 0.2605], ["H", 0.8333, 0.5, 0.2605], ["H", 0.0, 0.8333, 0.2605], ["H", 1.0, 0.3333, 0.2605], ["Hf", 0.6662, 0.4906, 0.9415], ["Al", 0.5423, 0.0217, 0.7243], ["N", 0.3743, 0.1385, 0.8084], ["Hf", 0.9573, 0.845, 0.7376], ["O", 0.5209, 0.7028, 0.6912], ["O", 0.9948, 0.1268, 0.6921], ["Al", 0.8006, 0.8241, 0.6591], ["Al", 0.5513, 0.3353, 0.7161], ["O", 0.4852, 0.1354, 0.9073], ["O", 0.6686, 0.8844, 0.9575], ["O", 0.1166, 0.648, 0.8548], ["O", 0.4843, 0.8189, 0.8489], ["N", 0.1389, 0.9146, 0.7087], ["Hf", 0.2987, 0.9688, 0.785], ["Al", 0.4292, 0.4184, 0.8846], ["O", 0.0366, 0.527, 0.9641], ["Al", 0.6594, 0.4956, 0.6608], ["Hf", 0.0189, 0.8661, 0.9351], ["N", 0.691, 0.3328, 0.9566], ["O", 0.5866, 0.4356, 0.9029], ["O", 0.9243, 0.5573, 0.8085], ["Al", 0.1467, 0.7147, 0.8909], ["Al", 0.6216, 0.5444, 0.763], ["O", 0.1633, 0.7823, 0.8017], ["N", 0.4874, 0.998, 0.9565], ["O", 0.4655, 0.964, 0.8017], ["N", 0.4726, 0.5552, 0.7426], ["O", 0.5087, 0.5042, 0.9608], ["O", 0.2123, 0.3299, 0.9635], ["O", 0.4042, 0.6553, 0.7925], ["O", 0.9068, 0.3395, 0.697], ["N", 0.3038, 0.3921, 0.9136], ["Hf", 0.7001, 0.2015, 0.6703], ["N", 0.8812, 0.0177, 0.7483], ["Al", 0.1914, 0.673, 0.9436], ["O", 0.6398, 0.5073, 0.699], ["Al", 0.16, 0.6639, 0.6578], ["O", 0.6807, 0.0164, 0.6987], ["O", 0.5455, 0.8677, 0.7485], ["N", 0.4855, 0.4666, 0.6503], ["Al", 0.0976, 0.4847, 0.8418], ["O", 0.9307, 0.4397, 0.757], ["Al", 0.2447, 0.2176, 0.9373], ["O", 0.0533, 0.4907, 0.6454], ["Hf", 0.0642, 0.1466, 0.7743], ["N", 0.1333, 0.7999, 0.6445], ["O", 0.3047, 0.9519, 0.8644], ["Hf", 0.8432, 0.0473, 0.9344], ["Al", 0.309, 0.4003, 0.728], ["O", 0.6865, 0.0696, 0.9122], ["O", 0.1551, 0.0412, 0.7592], ["N", 0.3549, 0.2666, 0.7118], ["O", 0.7672, 0.336, 0.9025], ["N", 0.346, 0.704, 0.6488], ["Al", 0.5889, 0.2915, 0.8786], ["O", 0.13, 0.5034, 0.8041], ["Hf", 0.4644, 0.95, 0.8817], ["Al", 0.5735, 0.752, 0.8705], ["Al", 0.7103, 0.9899, 0.7641], ["Al", 0.2888, 0.2085, 0.8317], ["O", 0.9162, 0.3602, 0.8463], ["O", 0.8522, 0.1896, 0.6456], ["Al", 0.5181, 0.8587, 0.6704], ["N", 0.1029, 0.5463, 0.9115], ["N", 0.2124, 0.4472, 0.7012], ["Al", 0.4916, 0.8338, 0.9397], ["Al", 0.3206, 0.9876, 0.9388], ["N", 0.1607, 0.8286, 0.9583], ["Al", 0.3376, 0.2867, 0.6627], ["Al", 0.8373, 0.0152, 0.7087], ["Hf", 0.0302, 0.2933, 0.6698], ["O", 0.6335, 0.389, 0.7514], ["N", 0.4008, 0.2625, 0.8652], ["Al", 0.5374, 0.1383, 0.8197], ["O", 0.534, 0.7999, 0.9034], ["Al", 0.2572, 0.4623, 0.7929], ["O", 0.2326, 0.3011, 0.808], ["Al", 0.2388, 0.8029, 0.7172], ["Al", 0.6263, 0.66, 0.7135], ["Al", 0.8058, 0.9685, 0.8273], ["Hf", 0.8126, 0.2005, 0.8758], ["Al", 0.6098, 0.1586, 0.9353], ["O", 0.8069, 0.8376, 0.698], ["N", 0.6822, 0.3503, 0.6496], ["O", 0.0068, 0.7273, 0.7574], ["N", 0.7436, 0.8147, 0.8517], ["Hf", 0.7053, 0.6168, 0.8383], ["N", 0.971, 0.249, 0.9099], ["O", 0.6772, 0.9278, 0.8008], ["O", 0.6392, 0.5729, 0.7996], ["N", 0.3035, 0.1235, 0.6485], ["Hf", 0.3585, 0.546, 0.6674], ["O", 0.6626, 0.8443, 0.6464], ["Al", 0.4091, 0.6901, 0.7531], ["O", 0.8729, 0.0758, 0.8582], ["O", 0.6862, 0.1345, 0.753], ["Hf", 0.0708, 0.4893, 0.7215], ["N", 0.3114, 0.8314, 0.9137], ["O", 0.9267, 0.7548, 0.8417], ["O", 0.5245, 0.5741, 0.8634], ["O", 0.749, 0.6936, 0.7433], ["O", 0.3748, 0.0155, 0.7429], ["O", 0.583, 0.1969, 0.7064], ["O", 0.8339, 0.6711, 0.9561], ["O", 0.4087, 0.8828, 0.7002], ["Al", 0.0424, 0.7067, 0.8291], ["O", 0.9646, 0.9512, 0.645], ["Hf", 0.1347, 0.9555, 0.6642], ["Al", 0.4924, 0.8233, 0.8108], ["O", 0.8561, 0.2006, 0.9618], ["Al", 0.1486, 0.4038, 0.8982], ["O", 0.959, 0.0413, 0.8066], ["N", 0.6132, 0.149, 0.8564], ["O", 0.9845, 0.0079, 0.9604], ["O", 0.1196, 0.6531, 0.6955], ["O", 0.185, 0.3594, 0.7584], ["N", 0.2257, 0.6708, 0.7479], ["Al", 0.7447, 0.3141, 0.763], ["Al", 0.2696, 0.0819, 0.7259], ["Al", 0.062, 0.6128, 0.7773], ["O", 0.1931, 0.4327, 0.8619], ["Hf", 0.9204, 0.3819, 0.9329], ["O", 0.6959, 0.2776, 0.8008], ["N", 0.3497, 0.6608, 0.9578], ["O", 0.3412, 0.1619, 0.9601], ["O", 0.5514, 0.018, 0.6491], ["N", 0.1925, 0.0492, 0.9164], ["N", 0.2088, 0.3383, 0.648], ["Al", 0.2761, 0.0837, 0.8801], ["O", 0.0202, 0.7784, 0.8959], ["O", 0.8819, 0.9155, 0.9095], ["Hf", 0.954, 0.9127, 0.8698], ["Al", 0.3471, 0.4944, 0.9477], ["Al", 0.8052, 0.4012, 0.8267], ["O", 0.1399, 0.0652, 0.8539], ["O", 0.7062, 0.4404, 0.8513], ["O", 0.7896, 0.6644, 0.6478]]}, "structure_after_r2scan": {"lattice_angstrom": [[9.567, 5.524, 0.0], [-9.567, 5.524, 0.0], [0.0, 0.0, 46.261]], "sites_fractional": [["Ga", 0.0028, 0.4937, 0.6063], ["Ga", 0.1634, 0.8278, 0.6048], ["Ga", 0.995, 0.995, 0.6043], ["Ga", 0.172, 0.331, 0.6071], ["Ga", 0.3343, 0.6716, 0.6067], ["Ga", 0.3295, 0.1552, 0.6077], ["Ga", 0.4936, 0.4914, 0.6079], ["Ga", 0.6605, 0.8318, 0.6057], ["Ga", 0.5032, 0.0012, 0.6086], ["Ga", 0.666, 0.3328, 0.6084], ["Ga", 0.8318, 0.6649, 0.6064], ["Ga", 0.8335, 0.1662, 0.6051], ["N", 0.1659, 0.6622, 0.5915], ["N", 0.3355, 0.9945, 0.5928], ["N", 0.1645, 0.161, 0.5925], ["N", 0.3344, 0.5025, 0.593], ["N", 0.4994, 0.8359, 0.5924], ["N", 0.4963, 0.3269, 0.5932], ["N", 0.662, 0.6626, 0.5934], ["N", 0.8295, 0.9975, 0.5924], ["N", 0.6668, 0.1676, 0.5931], ["N", 0.8357, 0.4996, 0.5938], ["N", 0.9953, 0.8293, 0.5914], ["N", 0.0032, 0.3286, 0.5922], ["Ga", 0.1668, 0.6659, 0.55], ["Ga", 0.3345, 0.9999, 0.5507], ["Ga", 0.167, 0.1665, 0.5505], ["Ga", 0.3338, 0.5007, 0.5508], ["Ga", 0.4995, 0.8341, 0.5504], ["Ga", 0.4995, 0.3324, 0.5511], ["Ga", 0.6655, 0.6656, 0.5508], ["Ga", 0.8328, 0.9999, 0.55], ["Ga", 0.6659, 0.1669, 0.5508], ["Ga", 0.8337, 0.4999, 0.551], ["Ga", 0.9992, 0.8323, 0.5497], ["Ga", 0.0012, 0.3331, 0.5503], ["N", 0.0, 0.5, 0.5365], ["N", 0.1667, 0.8333, 0.5365], ["N", 0.0, 0.0, 0.5365], ["N", 0.1667, 0.3333, 0.5365], ["N", 0.3333, 0.6667, 0.5365], ["N", 0.3333, 0.1667, 0.5365], ["N", 0.5, 0.5, 0.5365], ["N", 0.6667, 0.8333, 0.5365], ["N", 0.5, 0.0, 0.5365], ["N", 0.6667, 0.3333, 0.5365], ["N", 0.8333, 0.6667, 0.5365], ["N", 0.8333, 0.1667, 0.5365], ["Ga", 0.0, 0.5, 0.4942], ["Ga", 0.1667, 0.8333, 0.4942], ["Ga", 0.0, 0.0, 0.4942], ["Ga", 0.1667, 0.3333, 0.4942], ["Ga", 0.3333, 0.6667, 0.4942], ["Ga", 0.3333, 0.1667, 0.4942], ["Ga", 0.5, 0.5, 0.4942], ["Ga", 0.6667, 0.8333, 0.4942], ["Ga", 0.5, 0.0, 0.4942], ["Ga", 0.6667, 0.3333, 0.4942], ["Ga", 0.8333, 0.6667, 0.4942], ["Ga", 0.8333, 0.1667, 0.4942], ["N", 0.1667, 0.6667, 0.4804], ["N", 0.3333, 1.0, 0.4804], ["N", 0.1667, 0.1667, 0.4804], ["N", 0.3333, 0.5, 0.4804], ["N", 0.5, 0.8333, 0.4804], ["N", 0.5, 0.3333, 0.4804], ["N", 0.6667, 0.6667, 0.4804], ["N", 0.8333, 1.0, 0.4804], ["N", 0.6667, 0.1667, 0.4804], ["N", 0.8333, 0.5, 0.4804], ["N", 0.0, 0.8333, 0.4804], ["N", 1.0, 0.3333, 0.4804], ["Ga", 0.1667, 0.6667, 0.4381], ["Ga", 0.3333, 1.0, 0.4381], ["Ga", 0.1667, 0.1667, 0.4381], ["Ga", 0.3333, 0.5, 0.4381], ["Ga", 0.5, 0.8333, 0.4381], ["Ga", 0.5, 0.3333, 0.4381], ["Ga", 0.6667, 0.6667, 0.4381], ["Ga", 0.8333, 1.0, 0.4381], ["Ga", 0.6667, 0.1667, 0.4381], ["Ga", 0.8333, 0.5, 0.4381], ["Ga", 0.0, 0.8333, 0.4381], ["Ga", 1.0, 0.3333, 0.4381], ["N", 0.0, 0.5, 0.4242], ["N", 0.1667, 0.8333, 0.4242], ["N", 0.0, 0.0, 0.4242], ["N", 0.1667, 0.3333, 0.4242], ["N", 0.3333, 0.6667, 0.4242], ["N", 0.3333, 0.1667, 0.4242], ["N", 0.5, 0.5, 0.4242], ["N", 0.6667, 0.8333, 0.4242], ["N", 0.5, 0.0, 0.4242], ["N", 0.6667, 0.3333, 0.4242], ["N", 0.8333, 0.6667, 0.4242], ["N", 0.8333, 0.1667, 0.4242], ["Ga", 0.0, 0.5, 0.3819], ["Ga", 0.1667, 0.8333, 0.3819], ["Ga", 0.0, 0.0, 0.3819], ["Ga", 0.1667, 0.3333, 0.3819], ["Ga", 0.3333, 0.6667, 0.3819], ["Ga", 0.3333, 0.1667, 0.3819], ["Ga", 0.5, 0.5, 0.3819], ["Ga", 0.6667, 0.8333, 0.3819], ["Ga", 0.5, 0.0, 0.3819], ["Ga", 0.6667, 0.3333, 0.3819], ["Ga", 0.8333, 0.6667, 0.3819], ["Ga", 0.8333, 0.1667, 0.3819], ["N", 0.1667, 0.6667, 0.3681], ["N", 0.3333, 1.0, 0.3681], ["N", 0.1667, 0.1667, 0.3681], ["N", 0.3333, 0.5, 0.3681], ["N", 0.5, 0.8333, 0.3681], ["N", 0.5, 0.3333, 0.3681], ["N", 0.6667, 0.6667, 0.3681], ["N", 0.8333, 1.0, 0.3681], ["N", 0.6667, 0.1667, 0.3681], ["N", 0.8333, 0.5, 0.3681], ["N", 0.0, 0.8333, 0.3681], ["N", 1.0, 0.3333, 0.3681], ["H", 0.3333, 1.0, 0.3461], ["H", 0.1667, 0.1667, 0.3461], ["H", 0.3333, 0.5, 0.3461], ["H", 0.5, 0.8333, 0.3461], ["H", 0.6667, 0.6667, 0.3461], ["H", 0.6667, 0.1667, 0.3461], ["H", 0.8333, 0.5, 0.3461], ["H", 0.0, 0.8333, 0.3461], ["H", 1.0, 0.3333, 0.3461], ["Ga", 0.0055, 0.5064, 0.0028], ["Ga", 0.1666, 0.8356, 0.999], ["Ga", 0.998, 0.0036, 0.0009], ["Ga", 0.1681, 0.3311, 0.0024], ["Ga", 0.3361, 0.669, 0.9996], ["Ga", 0.3353, 0.1673, 0.0002], ["Ga", 0.5019, 0.5023, 0.0026], ["Ga", 0.6659, 0.8422, 0.9977], ["Ga", 0.4973, 0.0013, 0.9974], ["Ga", 0.6696, 0.3315, 0.9984], ["Ga", 0.8361, 0.6703, 0.9986], ["Ga", 0.8345, 0.1737, 0.0015], ["N", 0.1726, 0.6731, 0.0148], ["N", 0.3332, 0.0011, 0.0139], ["N", 0.1671, 0.1643, 0.0147], ["N", 0.3351, 0.5018, 0.0146], ["N", 0.5007, 0.8367, 0.0134], ["N", 0.5037, 0.3354, 0.0136], ["N", 0.67, 0.6744, 0.0121], ["N", 0.832, 0.004, 0.0137], ["N", 0.6648, 0.1666, 0.0138], ["N", 0.8333, 0.503, 0.0134], ["N", 0.998, 0.8354, 0.0133], ["N", 0.0038, 0.3367, 0.0148], ["Ga", 0.1685, 0.6686, 0.0563], ["Ga", 0.3336, 0.9997, 0.0556], ["Ga", 0.167, 0.1658, 0.0565], ["Ga", 0.3335, 0.501, 0.0566], ["Ga", 0.5002, 0.8344, 0.0554], ["Ga", 0.5006, 0.3328, 0.056], ["Ga", 0.6682, 0.6691, 0.0555], ["Ga", 0.8326, 0.0, 0.056], ["Ga", 0.6653, 0.1661, 0.0558], ["Ga", 0.8324, 0.5003, 0.0558], ["Ga", 0.0, 0.8333, 0.0557], ["Ga", 0.0004, 0.3335, 0.0568], ["N", 0.0, 0.5, 0.07], ["N", 0.1667, 0.8333, 0.07], ["N", 0.0, 0.0, 0.07], ["N", 0.1667, 0.3333, 0.07], ["N", 0.3333, 0.6667, 0.07], ["N", 0.3333, 0.1667, 0.07], ["N", 0.5, 0.5, 0.07], ["N", 0.6667, 0.8333, 0.07], ["N", 0.5, 0.0, 0.07], ["N", 0.6667, 0.3333, 0.07], ["N", 0.8333, 0.6667, 0.07], ["N", 0.8333, 0.1667, 0.07], ["Ga", 0.0, 0.5, 0.1123], ["Ga", 0.1667, 0.8333, 0.1123], ["Ga", 0.0, 0.0, 0.1123], ["Ga", 0.1667, 0.3333, 0.1123], ["Ga", 0.3333, 0.6667, 0.1123], ["Ga", 0.3333, 0.1667, 0.1123], ["Ga", 0.5, 0.5, 0.1123], ["Ga", 0.6667, 0.8333, 0.1123], ["Ga", 0.5, 0.0, 0.1123], ["Ga", 0.6667, 0.3333, 0.1123], ["Ga", 0.8333, 0.6667, 0.1123], ["Ga", 0.8333, 0.1667, 0.1123], ["N", 0.1667, 0.6667, 0.1261], ["N", 0.3333, 1.0, 0.1261], ["N", 0.1667, 0.1667, 0.1261], ["N", 0.3333, 0.5, 0.1261], ["N", 0.5, 0.8333, 0.1261], ["N", 0.5, 0.3333, 0.1261], ["N", 0.6667, 0.6667, 0.1261], ["N", 0.8333, 1.0, 0.1261], ["N", 0.6667, 0.1667, 0.1261], ["N", 0.8333, 0.5, 0.1261], ["N", 0.0, 0.8333, 0.1261], ["N", 1.0, 0.3333, 0.1261], ["Ga", 0.1667, 0.6667, 0.1684], ["Ga", 0.3333, 1.0, 0.1684], ["Ga", 0.1667, 0.1667, 0.1684], ["Ga", 0.3333, 0.5, 0.1684], ["Ga", 0.5, 0.8333, 0.1684], ["Ga", 0.5, 0.3333, 0.1684], ["Ga", 0.6667, 0.6667, 0.1684], ["Ga", 0.8333, 1.0, 0.1684], ["Ga", 0.6667, 0.1667, 0.1684], ["Ga", 0.8333, 0.5, 0.1684], ["Ga", 0.0, 0.8333, 0.1684], ["Ga", 1.0, 0.3333, 0.1684], ["N", 0.0, 0.5, 0.1823], ["N", 0.1667, 0.8333, 0.1823], ["N", 0.0, 0.0, 0.1823], ["N", 0.1667, 0.3333, 0.1823], ["N", 0.3333, 0.6667, 0.1823], ["N", 0.3333, 0.1667, 0.1823], ["N", 0.5, 0.5, 0.1823], ["N", 0.6667, 0.8333, 0.1823], ["N", 0.5, 0.0, 0.1823], ["N", 0.6667, 0.3333, 0.1823], ["N", 0.8333, 0.6667, 0.1823], ["N", 0.8333, 0.1667, 0.1823], ["Ga", 0.0, 0.5, 0.2246], ["Ga", 0.1667, 0.8333, 0.2246], ["Ga", 0.0, 0.0, 0.2246], ["Ga", 0.1667, 0.3333, 0.2246], ["Ga", 0.3333, 0.6667, 0.2246], ["Ga", 0.3333, 0.1667, 0.2246], ["Ga", 0.5, 0.5, 0.2246], ["Ga", 0.6667, 0.8333, 0.2246], ["Ga", 0.5, 0.0, 0.2246], ["Ga", 0.6667, 0.3333, 0.2246], ["Ga", 0.8333, 0.6667, 0.2246], ["Ga", 0.8333, 0.1667, 0.2246], ["N", 0.1667, 0.6667, 0.2384], ["N", 0.3333, 1.0, 0.2384], ["N", 0.1667, 0.1667, 0.2384], ["N", 0.3333, 0.5, 0.2384], ["N", 0.5, 0.8333, 0.2384], ["N", 0.5, 0.3333, 0.2384], ["N", 0.6667, 0.6667, 0.2384], ["N", 0.8333, 1.0, 0.2384], ["N", 0.6667, 0.1667, 0.2384], ["N", 0.8333, 0.5, 0.2384], ["N", 0.0, 0.8333, 0.2384], ["N", 1.0, 0.3333, 0.2384], ["H", 0.3333, 1.0, 0.2605], ["H", 0.1667, 0.1667, 0.2605], ["H", 0.3333, 0.5, 0.2605], ["H", 0.5, 0.8333, 0.2605], ["H", 0.6667, 0.6667, 0.2605], ["H", 0.6667, 0.1667, 0.2605], ["H", 0.8333, 0.5, 0.2605], ["H", 0.0, 0.8333, 0.2605], ["H", 1.0, 0.3333, 0.2605], ["Hf", 0.6589, 0.4899, 0.9413], ["Al", 0.5324, 0.0184, 0.7246], ["N", 0.3629, 0.1343, 0.8081], ["Hf", 0.9477, 0.8395, 0.7373], ["O", 0.5156, 0.7009, 0.6914], ["O", 0.985, 0.1226, 0.6917], ["Al", 0.7965, 0.8212, 0.6592], ["Al", 0.5417, 0.331, 0.7164], ["O", 0.475, 0.1299, 0.9076], ["O", 0.6612, 0.8811, 0.9576], ["O", 0.1067, 0.6462, 0.8544], ["O", 0.4721, 0.8132, 0.849], ["N", 0.1332, 0.9095, 0.7087], ["Hf", 0.2882, 0.9651, 0.7849], ["Al", 0.421, 0.4141, 0.8846], ["O", 0.0309, 0.5241, 0.9638], ["Al", 0.653, 0.4928, 0.661], ["Hf", 0.0129, 0.8655, 0.935], ["N", 0.6824, 0.3324, 0.9566], ["O", 0.578, 0.4314, 0.903], ["O", 0.9115, 0.5526, 0.8085], ["Al", 0.1405, 0.7159, 0.8905], ["Al", 0.6093, 0.5404, 0.7635], ["O", 0.1456, 0.7795, 0.8008], ["N", 0.4823, 0.9966, 0.9564], ["O", 0.4518, 0.9575, 0.802], ["N", 0.461, 0.5499, 0.7425], ["O", 0.5024, 0.5022, 0.9608], ["O", 0.2064, 0.3281, 0.9635], ["O", 0.3917, 0.6501, 0.7925], ["O", 0.8974, 0.3365, 0.6966], ["N", 0.2962, 0.3905, 0.9135], ["Hf", 0.6946, 0.201, 0.6704], ["N", 0.87, 0.0146, 0.7484], ["Al", 0.1844, 0.6715, 0.9433], ["O", 0.6305, 0.5026, 0.6992], ["Al", 0.1539, 0.6611, 0.6577], ["O", 0.6702, 0.0092, 0.6982], ["O", 0.5343, 0.8636, 0.7483], ["N", 0.4792, 0.4639, 0.6501], ["Al", 0.0871, 0.4829, 0.8418], ["O", 0.9188, 0.4327, 0.7571], ["Al", 0.2375, 0.2156, 0.9374], ["O", 0.0469, 0.4887, 0.6451], ["Hf", 0.0511, 0.1394, 0.7745], ["N", 0.1299, 0.7995, 0.6443], ["O", 0.2923, 0.945, 0.865], ["Hf", 0.8338, 0.0434, 0.9347], ["Al", 0.2972, 0.3937, 0.7283], ["O", 0.6787, 0.0669, 0.9121], ["O", 0.1409, 0.0334, 0.759], ["N", 0.3449, 0.2617, 0.7116], ["O", 0.755, 0.33, 0.9025], ["N", 0.3407, 0.7007, 0.6488], ["Al", 0.58, 0.2873, 0.8788], ["O", 0.1175, 0.4997, 0.8038], ["Hf", 0.455, 0.9459, 0.8819], ["Al", 0.5618, 0.747, 0.8706], ["Al", 0.6985, 0.9851, 0.7642], ["Al", 0.2787, 0.2048, 0.8318], ["O", 0.9057, 0.3568, 0.8461], ["O", 0.8462, 0.1886, 0.6454], ["Al", 0.5154, 0.8594, 0.6711], ["N", 0.0943, 0.5445, 0.9109], ["N", 0.2024, 0.4429, 0.7012], ["Al", 0.4829, 0.8318, 0.9397], ["Al", 0.3158, 0.9887, 0.9386], ["N", 0.1545, 0.8274, 0.9581], ["Al", 0.3301, 0.2837, 0.6627], ["Al", 0.8287, 0.011, 0.7087], ["Hf", 0.0235, 0.2909, 0.6699], ["O", 0.6233, 0.3854, 0.7516], ["N", 0.3924, 0.2582, 0.8652], ["Al", 0.5256, 0.1334, 0.8198], ["O", 0.5271, 0.7985, 0.9034], ["Al", 0.2436, 0.4566, 0.7932], ["O", 0.2209, 0.2964, 0.8081], ["Al", 0.2288, 0.7974, 0.7169], ["Al", 0.6162, 0.6543, 0.714], ["Al", 0.7934, 0.9618, 0.8272], ["Hf", 0.8045, 0.1968, 0.8756], ["Al", 0.6042, 0.1577, 0.9351], ["O", 0.8032, 0.8341, 0.698], ["N", 0.6759, 0.3478, 0.6494], ["O", 0.9916, 0.7158, 0.7558], ["N", 0.7314, 0.8103, 0.8518], ["Hf", 0.6948, 0.6122, 0.8387], ["N", 0.9633, 0.2486, 0.9092], ["O", 0.6648, 0.9233, 0.8008], ["O", 0.6289, 0.5698, 0.8], ["N", 0.2961, 0.1212, 0.6481], ["Hf", 0.3529, 0.5445, 0.668], ["O", 0.6589, 0.8421, 0.6465], ["Al", 0.3981, 0.6857, 0.7532], ["O", 0.8623, 0.0717, 0.8575], ["O", 0.6757, 0.1301, 0.7528], ["Hf", 0.0607, 0.4851, 0.7216], ["N", 0.3034, 0.8275, 0.914], ["O", 0.9143, 0.7502, 0.8421], ["O", 0.5154, 0.5701, 0.8637], ["O", 0.7366, 0.6906, 0.7437], ["O", 0.3701, 0.0175, 0.7432], ["O", 0.5763, 0.1949, 0.7063], ["O", 0.8283, 0.6696, 0.9561], ["O", 0.4003, 0.8804, 0.7002], ["Al", 0.0292, 0.7028, 0.829], ["O", 0.9601, 0.9472, 0.6446], ["Hf", 0.1301, 0.9531, 0.6644], ["Al", 0.4805, 0.818, 0.811], ["O", 0.8483, 0.199, 0.9615], ["Al", 0.1416, 0.4034, 0.8979], ["O", 0.947, 0.0303, 0.8066], ["N", 0.6024, 0.1442, 0.8564], ["O", 0.9769, 0.0062, 0.9604], ["O", 0.1111, 0.6479, 0.695], ["O", 0.1721, 0.3532, 0.7583], ["N", 0.2152, 0.6673, 0.7477], ["Al", 0.7331, 0.3092, 0.7631], ["Al", 0.2604, 0.0772, 0.7263], ["Al", 0.0487, 0.6067, 0.7773], ["O", 0.1845, 0.4322, 0.8615], ["Hf", 0.9134, 0.3812, 0.9324], ["O", 0.6844, 0.2718, 0.8008], ["N", 0.3428, 0.6586, 0.9577], ["O", 0.3339, 0.1589, 0.9602], ["O", 0.5467, 0.016, 0.6489], ["N", 0.1844, 0.0491, 0.9163], ["N", 0.2027, 0.3371, 0.6481], ["Al", 0.2661, 0.0799, 0.8801], ["O", 0.0138, 0.7787, 0.896], ["O", 0.873, 0.9134, 0.9094], ["Hf", 0.9434, 0.9109, 0.8697], ["Al", 0.3401, 0.4925, 0.9477], ["Al", 0.7933, 0.3963, 0.8267], ["O", 0.1303, 0.0618, 0.8538], ["O", 0.6948, 0.435, 0.8513], ["O", 0.784, 0.661, 0.6478]]}, "definitions": "The barrier for holes is the channel's valence edge less the insulator's, and that for electrons is the insulator's conduction edge less the channel's. By our own rule, the glass's valence edge passes over one filled level for every 20 anions, which in oxides usually puts it 0.2 to 0.7 eV under the highest, and with nitrogen can put it further. Its conduction edge passes over up to as many empty levels that are spread over fewer than ten atoms.", "run_times": ["r²SCAN and HSE06 on the channel's crystal (4 atoms): 11 s on 16 vCPUs (Intel Xeon).", "melt, quench and vibrations of the glass with PET-MAD, 6 runs (122 atoms): 1,788 to 2,610 s each on 4 vCPUs (AMD EPYC, Intel Xeon).", "r²SCAN relaxation of the glass in the DFT code, 6 runs (122 atoms): 153 to 693 s each on 16 vCPUs (AMD EPYC).", "levels of the glass in the DFT code, once with HSE06 and twice with dielectric-dependent PBE0, 6 runs (122 atoms): 315 to 506 s each on 16 vCPUs (AMD EPYC).", "melt and quench of the insulator on the channel with PET-MAD, 10 runs (305 atoms): 1,012 to 1,659 s each on 16 vCPUs (AMD EPYC, Intel Xeon).", "r²SCAN relaxation of the stack in the DFT code, 10 runs (395 atoms): 404 to 1,120 s each on 16 vCPUs (Intel Xeon)."]}